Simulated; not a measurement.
{"formula": "Ba6BiSb2As", "space_group": "P2_1/c", "property": "spin–orbit splittings at the band edges", "method": {"name": "r²SCAN with spin–orbit coupling", "program": "dft", "known_error": "In our tests on 11 semiconductors with no atom heavier than tellurium, r²SCAN's split-off energies were typically 5% under the measured ones (in Carrier and Wei, arXiv:cond-mat/0403409), while its gaps are usually too narrow, and its spin splittings have had only one test against measurement (Sakano et al., arXiv:1205.3005)."}, "notes": ["The bands, and so the gap, were made self-consistent with spin–orbit coupling, with no atom moved.", "The crystal has an inversion, which with time reversal keeps every level twofold, so no band's spins are split.", "Coordinates of k are in the reciprocal axes of the conventional cell.", "The remaining notes are on the crystal's structure and ground state.", "Without spin–orbit coupling, the gap in r²SCAN+rVV10 of a compound of Pb, Bi or Po can be far wider than the real one, as it is in PbTe and Bi₂Te₃.", "With spin–orbit coupling a gap in r²SCAN+rVV10 is usually too narrow, so it needn't be nearer the real one than the gap without."], "structure": {"cell": {"a": 8.479, "b": 9.132, "c": 14.574, "beta": 125.24}, "sites": [["Ba", "4e", 0.1235, 0.1783, 0.4311], ["Ba", "4e", 0.2503, 0.6949, 0.4245], ["Ba", "4e", 0.4116, 0.0799, 0.2588], ["Bi", "2a", 0, 0, 0], ["Sb", "4e", 0.2195, 0.0818, 0.748], ["As", "2d", 0.5, 0, 0.5]], "relaxed_in": "r²SCAN+rVV10", "starting_structure": "a calculated one from the Alexandria database"}, "values": {"r²SCAN_gap_without_the_coupling_eV": 1.02, "r²SCAN_gap_with_the_coupling_eV": 0.79, "valence_top_at": "zone-boundary point k = (0.5, 0.5, −0.5)", "conduction_bottom_at": "Γ", "valence_spin_splitting_meV": 0, "valence_spin_splitting_coefficient_α_eV_Å": 0, "conduction_spin_splitting_meV": 0, "conduction_spin_splitting_coefficient_α_eV_Å": 0}, "ground_state": {"method": "r²SCAN+rVV10", "program": "dft", "energy_above_hull_meV_per_atom": 78, "magnetic_order": "none"}, "notes_on_the_results": {"notes": ["Without the coupling, neither edge is a threefold level that lies clear of the other bands, so no split-off energy is given."]}, "run_times": {"this_property": ["r²SCAN single point (20 atoms, 12 k-points): 23 s on 4 vCPUs (AMD EPYC).", "r²SCAN single point (20 atoms, 54 k-points): 19 s on 16 vCPUs (AMD EPYC).", "r²SCAN single point with band energies, 2 runs (20 atoms, 12 k-points): 18 s (bands at 20 k-points) and 30 s (bands at 49 k-points) on 16 vCPUs (AMD EPYC).", "r²SCAN+SOC single point with band energies (20 atoms, 12 k-points, with a search for the band edges over many further k-points): 45 s on 16 vCPUs (AMD EPYC).", "Together these used 31 vCPU-minutes."]}}